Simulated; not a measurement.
{"material": "amorphous SiO₂/largely crystalline HfO₂ with an oxide layer of 75% Na and 25% Tb", "family": "dipole layers between amorphous silica and largely crystalline hafnia", "design": {"dopant": "Na", "codopant": "Tb", "share": 25}, "added_cations_1e14_per_cm2": {"Na": 5.44, "Tb": 1.81}, "method": "Learned potentials made this structure. NEP89 quenched the two films, and PET-MAD relaxed them, and then, with every mass set to 25 u, melted the middle of the stack at 5000 K, held it at 3200 K for 4.5 ps, cooled it to 1400 K in 9 ps and then to 100 K, and relaxed it. r²SCAN in our DFT code at 500 eV (PAW, Γ point, dipole correction) then relaxed it for up to 12 steps, towards 0.12 eV/Å. Atoms tagged 0 stayed where the potentials put them, and those tagged 2 moved as one body. The undoped stacks' and crystalline oxides' values were calculated beforehand in our DFT code, with the same PAW files. A threshold shift is the vacuum step of a blank, which is the same stack with a layer of HfO₂, less this stack's. The learned potential is poor for open 4f shells, so it melted Y in place of Tb, and only the DFT relaxation tells the two apart. There Tb is trivalent, with its 4f electrons held in the core, so their levels are left out of the gap.", "check_against_measurements": "This method missed its check: for six elements, differences between mean shifts were 0.32 V off, where 0.25 was allowed and predicting no change gives 0.44. That supports a large change's direction, and not its size. The other quantities are unchecked. No measured shift was compared for Na. No measured shift was compared for Tb.", "limits": "There is no silicon channel, gate metal or fixed charge, and the layer was put at the interface by hand. The potentials have no explicit long-range electrostatics. PET-MAD's energies favour large dipoles more than r²SCAN's do, so it probably exaggerates differences between layers. The slab's free faces can set its gap. The melt's height is fixed by an assumed volume for each oxide, which the added thickness mostly repeats.", "note": "This is one small glass. Its step scatters from glass to glass by 0.6 to 1.2 V, depending on the layer, so only the mean of many is a prediction. A state's shares are as our DFT code divides it among the atoms, and another division would give other shares.", "caution": "Some of these results are doubtful; see the notes after them.", "zero_of_the_shifts": "The blank only adds HfO₂ to HfO₂, which should shift nothing, yet its vacuum step lies 0.26 ± 0.05 V from that of the stack with no layer, for an unknown cause. So the zero of these shifts is unsure by about that much, and those from the blank were mostly more negative than the measured ones.", "threshold_shift_of_all_cells_V": {"mean": -1.317, "standard_error": 0.083, "cells": 126, "mean_from_the_stack_with_no_layer": -1.059}, "r2SCAN": {"vacuum_step_hafnia_less_silica_eV": 0.114, "slab_gap_eV": 3.68, "highest_filled_state_shares": {"O": 0.95, "Si": 0.0, "Hf": 0.05, "Na": 0.0, "Tb": 0.0}, "lowest_empty_state_shares": {"O": 0.59, "Si": 0.38, "Hf": 0.0, "Na": 0.02, "Tb": 0.0}, "threshold_shift_V": -1.08, "largest_force_left_eV_per_angstrom": 0.104, "dopants": {"Na": {"effective_coordination_number": 3.83, "oxygen_bond_angstrom": 2.393, "share_of_its_oxygens_on_Si": 0.64, "share_of_its_oxygens_on_Hf": 0.45}, "Tb": {"effective_coordination_number": 5.15, "oxygen_bond_angstrom": 2.275, "share_of_its_oxygens_on_Si": 0.55, "share_of_its_oxygens_on_Hf": 0.55}}, "Si_O_Si_bridges": 43, "oxygens_on_one_Si": 11, "O_O_bonds": 0}, "HSE06_on_that_structure": {"vacuum_step_hafnia_less_silica_eV": 0.022, "slab_gap_eV": 4.644}, "structure_from_the_learned_potentials": {"cell_angstrom": [10.5, 10.5, 28.0], "elements": "O Si Si Si O O O Si O O O O O O O Si O O Si Si O O Si O O Si O O Si O Si O Si O Si O O O Si O O O O O Si Si O O O Si O O O O Si O O Si O O O O O Si O Si O Si Si Si O O O O Hf O O O Hf Hf O Hf O Hf Hf O O Hf O O O O Hf O O O O Hf Hf O O O Hf O O Hf O O O O Hf O Hf Hf O O Hf Hf Hf O O O O O O O O O Hf O O Hf Hf Hf Hf O O O O Hf O O O O O Na Na O O Na Na O Na O O Tb Na Tb", "tags": "00010101100101010011101101110001011110000001000010010101011110101100010112121211111222221212111212222222112122211212121121221211112122121122211111111111111111", "positions_angstrom": [[7.743, 0.365, 5.434], [9.655, 6.299, 8.053], [7.18, 1.645, 6.309], [6.577, 6.453, 12.897], [1.966, 5.513, 5.636], [2.968, 4.034, 9.659], [10.245, 7.582, 7.268], [2.668, 9.45, 10.144], [0.923, 1.807, 11.059], [6.762, 8.245, 5.24], [7.498, 1.3, 7.887], [1.312, 9.692, 11.091], [8.402, 5.485, 7.402], [8.578, 0.399, 12.125], [0.429, 5.288, 7.974], [0.717, 6.244, 13.158], [3.124, 0.401, 6.66], [3.268, 7.054, 7.398], [5.793, 3.515, 12.519], [1.908, 0.652, 11.632], [7.286, 7.234, 14.088], [9.973, 4.476, 5.682], [4.151, 4.853, 10.534], [3.532, 5.289, 11.949], [5.882, 6.712, 7.227], [8.959, 6.96, 11.08], [9.046, 8.566, 11.243], [7.192, 10.049, 9.995], [1.796, 0.036, 7.53], [5.55, 1.588, 6.11], [4.544, 6.226, 7.985], [0.084, 7.047, 14.404], [3.195, 3.532, 8.077], [9.227, 6.6, 9.545], [3.582, 6.789, 13.054], [3.604, 5.844, 14.434], [7.502, 6.473, 11.529], [1.057, 1.199, 8.425], [6.973, 10.341, 8.436], [4.412, 6.795, 5.1], [4.245, 4.676, 7.603], [9.366, 8.758, 5.248], [4.045, 2.17, 8.185], [5.443, 3.867, 10.907], [7.913, 9.271, 5.829], [8.308, 4.665, 6.005], [7.144, 5.593, 5.201], [2.264, 9.379, 8.576], [2.462, 0.626, 13.119], [2.872, 6.86, 5.821], [5.365, 10.351, 8.078], [4.681, 6.095, 9.599], [7.734, 9.245, 7.477], [3.721, 8.482, 10.8], [6.051, 6.814, 5.615], [9.736, 2.959, 9.481], [7.751, 3.126, 5.979], [8.644, 10.062, 10.768], [4.491, 2.961, 13.262], [3.274, 0.476, 10.655], [6.189, 0.007, 13.174], [1.903, 3.441, 7.065], [5.145, 7.142, 12.514], [0.908, 4.65, 6.542], [1.067, 4.668, 13.42], [7.441, 0.985, 13.17], [0.64, 10.018, 6.559], [0.274, 8.526, 6.068], [4.538, 0.976, 7.228], [0.036, 1.62, 9.628], [1.712, 7.989, 5.43], [9.627, 0.254, 9.728], [8.822, 3.582, 18.723], [2.158, 5.834, 21.079], [10.411, 2.244, 18.654], [10.131, 2.339, 20.872], [10.198, 1.647, 16.744], [2.158, 9.335, 21.082], [2.933, 3.996, 14.035], [8.919, 5.672, 18.837], [5.203, 9.006, 16.401], [7.169, 2.298, 18.695], [3.572, 8.023, 18.195], [3.624, 9.333, 22.479], [6.288, 0.59, 21.377], [7.404, 2.341, 21.08], [4.876, 5.839, 20.895], [6.288, 7.588, 21.377], [9.074, 8.935, 15.711], [4.919, 0.587, 22.852], [6.346, 4.873, 13.207], [7.734, 4.09, 22.896], [8.833, 9.321, 19.15], [0.969, 4.052, 19.108], [10.356, 9.222, 17.903], [7.401, 9.34, 21.082], [3.595, 4.952, 18.506], [3.624, 2.333, 22.479], [8.881, 2.338, 22.46], [10.173, 7.589, 22.826], [7.733, 0.591, 22.895], [10.129, 5.838, 20.872], [3.623, 5.833, 22.477], [4.876, 9.339, 20.896], [8.641, 7.479, 19.549], [1.989, 9.397, 18.442], [2.476, 7.583, 22.895], [8.8, 0.949, 18.873], [2.476, 4.084, 22.895], [4.919, 7.585, 22.852], [1.044, 0.584, 21.36], [5.138, 6.392, 16.613], [3.654, 7.613, 16.04], [1.044, 4.083, 21.357], [3.569, 0.125, 18.299], [2.476, 0.583, 22.9], [5.393, 5.842, 18.546], [8.881, 5.837, 22.459], [1.864, 5.815, 18.42], [7.143, 1.761, 16.856], [10.174, 4.085, 22.828], [1.318, 7.559, 19.303], [10.172, 0.588, 22.828], [4.919, 4.087, 22.853], [7.38, 5.942, 17.668], [4.877, 2.34, 20.896], [6.141, 0.637, 19.304], [5.95, 7.668, 19.26], [5.205, 9.447, 18.401], [1.899, 9.067, 16.386], [2.159, 2.332, 21.081], [0.23, 7.834, 16.279], [1.043, 7.584, 21.357], [8.88, 9.338, 22.46], [8.596, 0.434, 16.44], [7.403, 5.839, 21.08], [10.211, 6.22, 17.472], [6.183, 4.035, 19.23], [7.734, 7.588, 22.894], [6.288, 4.089, 21.378], [10.129, 9.338, 20.872], [1.109, 0.693, 19.257], [2.314, 3.004, 15.473], [1.992, 6.481, 16.549], [3.623, 8.254, 14.044], [0.71, 4.335, 10.573], [7.563, 3.213, 9.725], [7.026, 2.448, 12.521], [1.999, 7.043, 12.593], [2.437, 0.744, 15.458], [0.03, 3.199, 15.119], [8.292, 1.012, 14.538], [3.548, 2.431, 19.021], [10.111, 6.215, 11.925], [7.45, 9.457, 17.656], [4.335, 9.716, 12.578], [9.066, 8.784, 13.554], [7.031, 7.673, 16.219]]}, "structure_after_r2SCAN": {"cell_angstrom": [10.5, 10.5, 28.0], "elements": "O Si Si Si O O O Si O O O O O O O Si O O Si Si O O Si O O Si O O Si O Si O Si O Si O O O Si O O O O O Si Si O O O Si O O O O Si O O Si O O O O O Si O Si O Si Si Si O O O O Hf O O O Hf Hf O Hf O Hf Hf O O Hf O O O O Hf O O O O Hf Hf O O O Hf O O Hf O O O O Hf O Hf Hf O O Hf Hf Hf O O O O O O O O O Hf O O Hf Hf Hf Hf O O O O Hf O O O O O Na Na O O Na Na O Na O O Tb Na Tb", "tags": "00010101100101010011101101110001011110000001000010010101011110101100010112121211111222221212111212222222112122211212121121221211112122121122211111111111111111", "positions_angstrom": [[7.743, 0.365, 5.434], [9.655, 6.299, 8.053], [7.18, 1.645, 6.309], [6.481, 6.46, 12.858], [1.966, 5.513, 5.636], [2.925, 4.039, 9.636], [10.245, 7.582, 7.268], [2.644, 9.485, 10.151], [0.862, 1.84, 11.023], [6.762, 8.245, 5.24], [7.498, 1.3, 7.887], [1.281, 9.729, 11.08], [8.402, 5.485, 7.402], [8.593, 0.477, 12.064], [0.429, 5.288, 7.974], [0.608, 6.288, 13.11], [3.124, 0.401, 6.66], [3.268, 7.054, 7.398], [5.714, 3.526, 12.486], [1.853, 0.7, 11.61], [7.181, 7.235, 14.049], [9.973, 4.476, 5.682], [4.085, 4.874, 10.518], [3.426, 5.294, 11.915], [5.882, 6.712, 7.227], [8.87, 6.981, 11.048], [9.003, 8.587, 11.227], [7.177, 10.062, 9.993], [1.796, 0.036, 7.53], [5.55, 1.588, 6.11], [4.544, 6.226, 7.985], [-0.047, 7.123, 14.319], [3.195, 3.532, 8.077], [9.174, 6.643, 9.513], [3.463, 6.828, 13.005], [3.446, 5.889, 14.391], [7.397, 6.527, 11.474], [1.057, 1.199, 8.425], [6.973, 10.341, 8.436], [4.412, 6.795, 5.1], [4.245, 4.676, 7.603], [9.366, 8.758, 5.248], [4.045, 2.17, 8.185], [5.366, 3.886, 10.881], [7.913, 9.271, 5.829], [8.308, 4.665, 6.005], [7.144, 5.593, 5.201], [2.264, 9.379, 8.576], [2.401, 0.72, 13.096], [2.872, 6.86, 5.821], [5.365, 10.351, 8.078], [4.627, 6.121, 9.597], [7.734, 9.245, 7.477], [3.696, 8.531, 10.82], [6.051, 6.814, 5.615], [9.689, 2.966, 9.433], [7.751, 3.126, 5.979], [8.637, 10.085, 10.746], [4.424, 2.982, 13.249], [3.218, 0.524, 10.632], [6.238, -0.02, 13.105], [1.903, 3.441, 7.065], [5.042, 7.12, 12.492], [0.908, 4.65, 6.542], [0.961, 4.71, 13.372], [7.43, 1.035, 13.1], [0.64, 10.018, 6.559], [0.274, 8.526, 6.068], [4.538, 0.976, 7.228], [-0.001, 1.633, 9.588], [1.712, 7.989, 5.43], [9.608, 0.253, 9.676], [8.615, 3.675, 18.642], [1.95, 5.933, 20.976], [10.217, 2.35, 18.576], [9.923, 2.438, 20.769], [10.058, 1.75, 16.667], [1.951, 9.434, 20.978], [2.833, 4.033, 13.993], [8.729, 5.759, 18.754], [5.01, 9.096, 16.303], [6.976, 2.392, 18.586], [3.37, 8.134, 18.12], [3.417, 9.432, 22.376], [6.081, 0.689, 21.274], [7.196, 2.44, 20.977], [4.668, 5.938, 20.792], [6.081, 7.687, 21.274], [8.895, 9.022, 15.624], [4.712, 0.686, 22.749], [6.305, 4.871, 13.162], [7.527, 4.189, 22.793], [8.621, 9.409, 19.069], [0.76, 4.152, 19.009], [10.143, 9.334, 17.806], [7.194, 9.439, 20.979], [3.389, 5.058, 18.406], [3.416, 2.432, 22.376], [8.673, 2.437, 22.357], [9.966, 7.688, 22.724], [7.525, 0.69, 22.792], [9.922, 5.936, 20.769], [3.416, 5.932, 22.374], [4.668, 9.438, 20.793], [8.42, 7.567, 19.464], [1.78, 9.508, 18.356], [2.268, 7.682, 22.792], [8.607, 1.045, 18.758], [2.269, 4.182, 22.792], [4.712, 7.684, 22.749], [0.837, 0.682, 21.257], [4.942, 6.483, 16.544], [3.467, 7.704, 15.988], [0.837, 4.182, 21.254], [3.364, 0.225, 18.174], [2.268, 0.682, 22.797], [5.194, 5.927, 18.471], [8.673, 5.936, 22.356], [1.661, 5.911, 18.346], [6.981, 1.839, 16.753], [9.967, 4.184, 22.725], [1.1, 7.669, 19.194], [9.964, 0.687, 22.724], [4.712, 4.186, 22.75], [7.181, 6.001, 17.602], [4.669, 2.439, 20.793], [5.95, 0.728, 19.201], [5.757, 7.774, 19.14], [5.007, 9.56, 18.301], [1.706, 9.158, 16.293], [1.951, 2.431, 20.978], [0.045, 7.924, 16.198], [0.836, 7.683, 21.254], [8.672, 9.437, 22.357], [8.456, 0.527, 16.385], [7.196, 5.938, 20.977], [9.997, 6.309, 17.375], [5.966, 4.11, 19.126], [7.527, 7.687, 22.791], [6.081, 4.188, 21.275], [9.922, 9.437, 20.769], [0.912, 0.795, 19.16], [2.188, 3.097, 15.446], [1.794, 6.586, 16.482], [3.491, 8.295, 13.963], [0.665, 4.281, 10.691], [7.529, 3.144, 9.88], [6.947, 2.454, 12.396], [1.888, 7.065, 12.51], [2.196, 0.837, 15.453], [-0.114, 3.343, 15.079], [8.252, 1.156, 14.469], [3.347, 2.526, 18.896], [9.999, 6.203, 11.883], [7.266, 9.557, 17.563], [4.283, 9.801, 12.598], [8.833, 8.772, 13.512], [6.855, 7.744, 16.188]]}, "notes_on_the_results": {"known_limit": "Where our DFT code holds a lanthanide's 4f shell in the core, it uses pslibrary's PAW files with an added f projector. That projector was set by agreement with VASP, so a repeat in VASP isn't wholly independent. "}, "run_times": ["melt and quench of 2 cells with the learned potential PET-MAD, 64 runs (158 atoms): 2,491 to 6,196 s each on 4 vCPUs (AMD EPYC, Intel Xeon).", "r²SCAN relaxation in our DFT code, 127 runs (158 atoms): 100 to 1,220 s each on 16 vCPUs (AMD EPYC, Intel Xeon).", "HSE06 single point in our DFT code, 4 runs (158 atoms): 748 to 918 s each on 16 vCPUs (Intel Xeon)."]}